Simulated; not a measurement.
{"formula": "Pd5AgAs", "space_group": "P4/mmm", "property": "optical response and colour of a metal", "method": {"name": "r²SCAN", "program": "dft", "known_error": "In our tests on 21 metals, its reflectance near 633 nm missed the measured one by 4 percentage points in the median, but by 19 to 28 in copper, TiN and AuAl₂, and in an earlier test by 38 in VN."}, "notes": ["The spectrum is that of independent particles, without local fields or spin–orbit coupling. The free electrons' damping isn't calculated, but taken as 0.1 eV. The transitions between bands are smeared by 0.1 eV, and their lifetimes, which would smooth peaks and dips, are left out.", "A reflectance is a flat surface's at normal incidence, and the colour is that of its mirror reflection in daylight. They and ε are means over polarisations. The film is free-standing and has that mean ε, and the sunlight is AM1.5G. The sphere is far smaller than the wavelength, and a value for a range is a mean over photon energy.", "The lowest plasmon is taken as the first energy at which ε₁ rises through zero with an ε₂ under 2, or under 5 if that zero is sharp."], "values": {"unscreened_plasma_energy_of_free_electrons_eV": 3.64, "least_unscreened_plasma_energy_over_polarisations_eV": 3.58, "polarisation_of_plasmon_and_onset": "none, as they are those of the mean ε", "lowest_plasmon_eV": null, "interband_onset_eV": null, "reflectance_percent": {"450 nm": 53, "550 nm": 55, "633 nm": 54, "650 nm": 54}, "permittivity_at_633_nm": {"ε1": -2.2, "ε2": 18}, "interband_ε2": {"0.5 eV": 53, "0.75 eV": 86, "1 eV": 61, "1.25 eV": 30, "1.5 eV": 20, "2 eV": 18, "3 eV": 13, "5 eV": 5.3}, "plasmonic_quality_−ε1/ε2_at_633_nm": 0.12, "colour_CIELAB": {"L*": 79, "a*": -1, "b*": 2, "C*": 2}, "sunlight_absorbed_by_an_opaque_piece_percent": 38, "daylight_through_a_10_nm_film_percent": 25, "width_of_hyperbolic_range_eV": 0.0, "absorption_of_a_small_sphere_in_water_um2_per_um3": {"400 to 700 nm": 17, "700 to 1350 nm": 5.3}, "mean_interband_ε2_from_800_to_2500_nm": 52}, "structure": {"cell": {"a": 4.003, "c": 6.986}, "sites": [["Pd", "1a", 0, 0, 0], ["Pd", "4i", 0, 0.5, 0.2903], ["Ag", "1c", 0.5, 0.5, 0], ["As", "1d", 0.5, 0.5, 0.5]], "relaxed_in": "r²SCAN", "starting_structure": "a calculated one from the Alexandria database"}, "ground_state": {"method": "r²SCAN", "program": "dft", "energy_above_hull_meV_per_atom": 24, "magnetic_order": "none"}, "notes_on_the_results": {"notes": ["The free electrons' plasma energy is 3.64 eV (3.6 across c and 3.8 along c). The mean ε₁ first rises through zero at 0.42 eV, but with an ε₂ of 62 that is too damped to count as a plasmon. The mean ε has no plasmon up to 24 eV.", "Up to 8 eV, the mean ε₂ of the transitions between bands has a local peak of 88 at 0.7 eV. It is already over 1 at 0.3 eV, the lowest energy that is looked at, so no onset is given.", "At 633 nm, by axis, ε is −5.3 + 20i across c and 3.9 + 15i along c. Depending on the polarisation, it reflects 59% across c and 45% along c, a contrast of 14 points.", "The absorption of a small sphere of it in water has no strong, clear peak between 0.5 and 5 eV, but rises to 89 μm² per μm³ by 5 eV. The sphere's plasmon needs ε₁ near −3.5 and a small ε₂.", "From 1.71 eV to 2.49 eV, ε₁ is negative for one polarisation and positive for another, and that is the widest of several such stretches. But to count as hyperbolic it has to be larger in size than ε₂ in both, and no such range is 0.05 eV wide. Within that stretch it comes nearest at 2.04 eV, where ε is −5.4 + 19i across c and 4.5 + 16i along c.", "The remaining notes are on the crystal's structure and ground state.", "The crystal lies 24 meV per atom above another structure of this formula, one built by analogy in space group P4/mmm too but with its atoms arranged differently."]}, "run_times": {"this_property": ["r²SCAN single point with independent-particle optics (7 atoms, 512 k-points, 123 bands, k·p interpolation between the k-points): 78 s on 4 vCPUs (AMD EPYC)."]}}